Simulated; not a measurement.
{"about": "The threshold displacement energy is the least kinetic energy that one atom of a crystal has to be given for a defect to be left behind. It decides which ions and electrons damage the crystal in plasma etching, ion implantation and electron microscopy, and it depends strongly on the direction of the kick.", "case": "O, bonded to 2 Ga and 2 Zn, in InGaZnO4 (layered, Ga/Zn-ordered structure), kicked in one direction (random direction 1, along [0.73 1 0.09], 38° from pointing at a bonded neighbour)", "series": ["Displacing O, bonded to 2 Ga and 2 Zn, in InGaZnO4 (layered, Ga/Zn-ordered structure), as the kick's direction (indexed in axes of about 5.8, 3.3 and 8.6 Å) changes", "Displacing an atom Q, bonded to 2 X and 2 Z, in crystals AXZQ4 of the layered, Ga/Zn-ordered structure, with the kick's direction fixed (random direction 1, along [0.73 1 0.09], 38° from pointing at a bonded neighbour), as the crystal changes"], "method": "Born–Oppenheimer molecular dynamics in r²SCAN, in VASP (plane waves to 400 eV, the PAW files In_d_GW, Ga_d_GW, Zn_GW, O_GW_new, the Γ point alone, no spin, and Gaussian smearing of 0.1 eV), in a cell of 182 atoms at the lattice constants of r²SCAN. One atom of the relaxed crystal is given the kick, and our own velocity Verlet integrator moves the atoms on VASP's forces. Friction on the half of the atoms that lie farthest from the kick stands in for the rest of the crystal. A trajectory ends once every atom is back on a site of its own element, though not necessarily its first one, or once the damage has stopped changing. What is left is then relaxed, and counts as damage if an atom is still out of place and the cell lies over 0.5 eV above the perfect one. The kick is raised in strides of 20%, or more while no atom gets far, and the first stride that leaves damage is halved. Where an atom first went over 1.8 bonds and came back, at under two thirds of the threshold, the kicks 9.5% on either side are tried too. This ordered crystal stands in for the films in chips, which are mostly amorphous.", "limits": "The nuclei are classical and start at rest, with no thermal or zero-point motion, which would blur the threshold. The electrons stay in their lowest state without spin, so excited states and doping play no part. The cell as a whole is neutral, though a vacancy and an interstitial in it can take opposite charges. Damage counts as lasting if it's still there at the end, however small the barrier to its healing, so much of it may not survive at room temperature. A stronger kick doesn't always leave more damage, and a narrow window of damage can be missed between the kicks that were tried, or below them.", "tests_of_the_method": "The cell's size, the friction and the rules for ending a trajectory were tested without DFT, on 180 thresholds in eight classical models of Si, diamond, SiC, GaN, CdTe, quartz and MgO, against longer runs in cells of about 4,000 atoms with no friction, and with the damage relaxed in both. Of the thresholds for any damage, 60% were the same and 86% within 20%, but 8% differed by over a factor of 1.5, and those for a vacancy and an interstitial did about as well. In the same models a search in steps of 9.5% found a lower window of damage in a tenth of the cases, a median 30% lower. The PAW files' errors at short range are from two free atoms' energy in r²SCAN, in VASP at 400 eV, less that with all electrons, in PySCF. Of 24 relaxed vacancy–interstitial pairs that were drawn at random (in Al2O3, AlN, GaAs, Ge, MgO, Si3N4, SiC, SiGe, SiO2), and run for 0.5 ps at about 250 K, 24 lasted. ", "lab_check": "In oxides this method missed its check against measurements. It sets r²SCAN's least threshold for a vacancy and an interstitial, over 10 to 16 directions, against one study's least threshold for each atom, as measured by irradiation with electrons: Al in Al2O3, 16.4 against 18 eV (−9%, Radiation Effects 74, 181 (1983)); O in Al2O3, 21.6 against 76 eV (−72%, Radiation Effects 74, 181 (1983)); O in MgO, 19.7 against 49 eV (−60%, J. Chem. Phys. 90, 807 (1989)). Other measurements for O in Al2O3 run from 40 to 90 eV. The median error is 60%, against a pass mark of 25%. Of the 3 pairs whose measured values differ by a factor of 1.5 or more, 3 are in the right order, against a mark of 80%, and the error in their log ratios is 81% of those ratios' size, against a mark of 50%. That is 3 of the 6 atoms that were planned, and the rest were left out for their cost and their little use in chips. Our damage may be among any element and has to last only a picosecond or less, whereas a measurement is put down to one element, and sees only defects that last far longer. The cause of the miss isn't known. These lowest pairs were each run for 0.5 ps at about 280 K and at 890 K. That of O in Al2O3 healed in one of its two runs, but the next lowest, at 23.7 eV, lasted, as did the other two.", "crystal_in_r²SCAN": {"name": "InGaZnO4 (layered, Ga/Zn-ordered structure)", "axes_in_which_directions_are_indexed_Å": {"a": [5.763, 0.0, 0.001], "b": [0.0, 3.3, 0.0], "c": [0.002, 0.0, 8.599]}, "volume_per_atom_Å³": 11.68, "masses_Da": {"In": 114.82, "Ga": 69.72, "Zn": 65.38, "O": 16.0}, "shortest_distance_between_the_supercell's_images_Å": 13.2, "the_struck_atom's_bonds_Å": {"Ga": [1.88, 2.16], "Zn": [1.97, 1.98]}, "the_struck_atom's_Bader_charge": -1.29, "mean_Bader_charges": {"In": 1.94, "Ga": 1.92, "Zn": 1.32, "O": -1.29}}, "direction": {"name": "random direction 1, along [0.73 1 0.09], 38° from pointing at a bonded neighbour", "unit_vector": [0.78, 0.61, 0.137], "atoms_near_its_line": [{"element": "Ga", "ahead_Å": 1.49, "aside_Å": 1.15}, {"element": "O", "ahead_Å": 3.18, "aside_Å": 0.53}, {"element": "Ga", "ahead_Å": 3.5, "aside_Å": 1.47}, {"element": "Zn", "ahead_Å": 4.77, "aside_Å": 1.65}]}, "threshold_displacement_energy_in_r²SCAN": {"for_any_lasting_damage": {"eV": 15.0, "between_eV": [14.3, 15.7]}, "for_a_vacancy_and_an_interstitial": {"eV": 15.0, "between_eV": [14.3, 15.7]}, "about": "Each is the middle of the two kicks that it lies between. The second needs an empty site: one that is left over when as many sites as possible are each given an atom of their own, within 0.8 of their shortest bond, or 0.65 for an atom of another element that has a nearer site. The second is usually sought up to three times the first, or 153 eV. The first also counts switched bonds and swapped atoms, if they cost over 0.5 eV. Either counts damage among any of the crystal's elements, and not only the struck one."}, "kicks_tried_in_r²SCAN": [{"kick_eV": 11.9, "outcome": "no damage: the crystal healed", "farthest_move_of_the_struck_atom_Å": 2.19, "most_kinetic_energy_of_another_atom_eV": 1.4, "fs": 91, "steps": 52, "drift_in_energy_as_percent_of_the_kick": -0.7}, {"kick_eV": 14.3, "outcome": "no damage: the crystal healed", "farthest_move_of_the_struck_atom_Å": 2.46, "most_kinetic_energy_of_another_atom_eV": 1.5, "fs": 233, "steps": 90, "drift_in_energy_as_percent_of_the_kick": -1.5}, {"kick_eV": 15.7, "outcome": "damage (empty sites: 1 O; atoms between sites or sharing one: 2 O)", "farthest_move_of_the_struck_atom_Å": 4.04, "most_kinetic_energy_of_another_atom_eV": 1.6, "stored_energy_eV": 5.8, "fs": 628, "steps": 191, "drift_in_energy_as_percent_of_the_kick": -6.3}, {"kick_eV": 17.2, "outcome": "damage (empty sites: 1 O; atoms between sites or sharing one: 2 O)", "farthest_move_of_the_struck_atom_Å": 4.26, "most_kinetic_energy_of_another_atom_eV": 1.8, "stored_energy_eV": 5.8, "fs": 623, "steps": 193, "drift_in_energy_as_percent_of_the_kick": -5.8}], "course_of_the_weakest_damaging_kick_in_r²SCAN": {"kick_eV": 15.7, "columns": ["fs", "the struck atom's distance from its site, Å", "its kinetic energy, eV", "the cell's potential energy, eV"], "rows": [[2.45, 0.33, 14.61, 1.08], [4.09, 0.54, 12.6, 3.06], [5.77, 0.74, 10.18, 5.31], [8.52, 1.01, 9.11, 5.45], [12.66, 1.39, 9.44, 4.21], [19.04, 1.94, 5.63, 7.52], [28.78, 2.47, 1.17, 11.42], [42.28, 2.54, 0.51, 9.22], [63.67, 3.03, 0.66, 10.78], [95.78, 3.76, 0.36, 12.1], [140.77, 4.0, 0.05, 10.4], [208.27, 3.41, 0.14, 9.63], [313.27, 2.69, 0.01, 9.18], [470.76, 2.83, 0.14, 8.29]], "highest_potential_energy": {"eV": 12.12, "as_percent_of_the_kick": 77, "fs": 99.5, "the_struck_atom's_distance_from_its_site_Å": 3.83}, "most_kinetic_energy_of_another_atom": {"element": "Ga", "eV": 1.63, "fs": 12.7}, "closest_approaches_Å": {"Ga–Ga": 2.97, "Ga–In": 3.3, "Ga–O": 1.41, "Ga–Zn": 2.56, "In–In": 3.12, "In–O": 2.0, "In–Zn": 3.2, "O–O": 1.35, "O–Zn": 1.62, "Zn–Zn": 2.48}, "error_of_the_PAW_files_for_two_free_atoms_that_close_as_percent_of_the_kick": {"Ga–O": 1.9, "O–O": 0.2, "O–Zn": 0.5}}, "what_it_leaves_in_r²SCAN": {"kick_eV": 15.7, "the_struck_atom_ends": "sharing a site of O with an atom of O, 2.9 Å from its start", "empty_sites": [{"element": "O", "from_the_struck_atom's_site_Å": 0.0}], "atoms_out_of_place": 2, "those_atoms": [{"atom": "the struck O (number 6)", "moved_Å": 2.87, "nearest_site": "O", "from_that_site_Å": 0.77, "from_the_nearest_empty_site_or_its_periodic_image_Å": 2.87, "shares_that_site_with_number": 20, "neighbours_Å": [["O", 1.44], ["Ga", 1.89], ["Zn", 2.01]]}, {"atom": "another O (number 20)", "moved_Å": 0.75, "nearest_site": "O", "from_that_site_Å": 0.75, "from_the_nearest_empty_site_or_its_periodic_image_Å": 3.67, "shares_that_site_with_number": 6, "neighbours_Å": [["O", 1.44], ["Zn", 1.92], ["Ga", 1.96]]}], "atoms_that_took_a_like_atom's_site": 0, "stored_energy_eV": 5.8, "stored_as_percent_of_the_kick": 37}, "energies_by_method": {"about": "Single points in VASP, without spin, on the r²SCAN structures from the kick of 15.7 eV, each less the perfect cell's energy in the same method. They show how far the methods agree on the energies behind the threshold, and aren't thresholds themselves.", "potential_energy_of_its_highest_frame": {"r²SCAN": {"eV": 12.12}, "PBEsol": {"eV": 10.56, "percent_over_r²SCAN": -12.9}, "RPBE": {"eV": 11.63, "percent_over_r²SCAN": -4.0}, "HSE06": {"eV": 12.56, "percent_over_r²SCAN": 3.7}, "with_other_settings": {"r²SCAN on four k-points": {"eV": 13.25, "percent_over_r²SCAN": 9.3}}, "the_methods_agree_on_its_sign": true}, "energy_stored_in_the_relaxed_damage": {"r²SCAN": {"eV": 5.8}, "PBEsol": {"eV": 5.12, "percent_over_r²SCAN": -11.7}, "RPBE": {"eV": 5.27, "percent_over_r²SCAN": -9.2}, "HSE06": {"eV": 5.95, "percent_over_r²SCAN": 2.6}, "with_other_settings": {"r²SCAN on four k-points": {"eV": 6.04, "percent_over_r²SCAN": 4.1}}, "the_methods_agree_on_its_sign": true}, "spin": "In r²SCAN, a start from parallel moments on the atoms around the damage finds no lower state with spin."}, "projectiles_from_r²SCAN's_threshold_for_any_damage": {"about": "The least energy with which each could hand a free atom of this element 15.0 eV, in one head-on collision. These aren't a real ion's thresholds: it loses energy on its way in and pushes on several atoms at once, but in a compound can hand on more by way of another element's atom.", "ions_eV": {"H": 67.3, "He": 23.4, "B": 15.6, "F": 15.1, "Ar": 18.4, "As": 25.9, "Xe": 38.7}, "electron_keV": 99.7}, "doubts": ["Some of these results are doubtful; see the notes after them."], "structures": {"about": "Lengths are in Å, positions are Cartesian, and atoms are counted from 0.", "primitive_cell": {"symbols": ["In", "In", "Ga", "Ga", "Zn", "Zn", "O", "O", "O", "O", "O", "O", "O", "O"], "cell": [[5.7629, 0.0, 0.0012], [0.0, 3.3002, 0.0], [-2.0026, 0.0, 8.5986]], "positions": [[1.8802, 1.6501, 4.2999], [4.7616, 0.0, 4.3005], [-0.0501, 1.6501, 7.3654], [3.8104, 1.6501, 1.2344], [2.8194, 0.0, 7.2937], [0.9409, 0.0, 1.3061], [1.958, 1.6501, 0.9223], [1.8024, 1.6501, 7.6775], [3.8109, 1.6501, 3.1772], [-0.0506, 1.6501, 5.4226], [4.7297, 0.0, 1.0303], [-0.9694, 0.0, 7.5695], [0.902, 0.0, 3.2909], [2.8583, 0.0, 5.3089]]}, "struck_atom_of_the_primitive_cell": 6, "supercell_in_primitive_vectors": [[-2, -1, -1], [1, -2, -1], [1, -3, 1]], "struck_atom_of_the_supercell": {"number": 6, "starts_at": [-1.802, -8.25, -7.673]}, "supercell_after_the_kick_of_15.7_eV": {"symbols": ["In", "In", "Ga", "Ga", "Zn", "Zn", "O", "O", "O", "O", "O", "O", "O", "O", "In", "In", "Ga", "Ga", "Zn", "Zn", "O", "O", "O", "O", "O", "O", "O", "O", "In", "In", "Ga", "Ga", "Zn", "Zn", "O", "O", "O", "O", "O", "O", "O", "O", "In", "In", "Ga", "Ga", "Zn", "Zn", "O", "O", "O", "O", "O", "O", "O", "O", "In", "In", "Ga", "Ga", "Zn", "Zn", "O", "O", "O", "O", "O", "O", "O", "O", "In", "In", "Ga", "Ga", "Zn", "Zn", "O", "O", "O", "O", "O", "O", "O", "O", "In", "In", "Ga", "Ga", "Zn", "Zn", "O", "O", "O", "O", "O", "O", "O", "O", "In", "In", "Ga", "Ga", "Zn", "Zn", "O", "O", "O", "O", "O", "O", "O", "O", "In", "In", "Ga", "Ga", "Zn", "Zn", "O", "O", "O", "O", "O", "O", "O", "O", "In", "In", "Ga", "Ga", "Zn", "Zn", "O", "O", "O", "O", "O", "O", "O", "O", "In", "In", "Ga", "Ga", "Zn", "Zn", "O", "O", "O", "O", "O", "O", "O", "O", "In", "In", "Ga", "Ga", "Zn", "Zn", "O", "O", "O", "O", "O", "O", "O", "O", "In", "In", "Ga", "Ga", "Zn", "Zn", "O", "O", "O", "O", "O", "O", "O", "O"], "cell": [[-9.5233, -3.3002, -8.601], [7.7656, -6.6004, -8.5974], [3.7603, -9.9006, 8.5998]], "positions": [[-1.88, -8.27, -4.2], [1.01, -9.89, -4.32], [-3.83, -8.25, -1.22], [-0.11, -8.27, -7.33], [-0.93, -9.89, -1.3], [-2.69, -9.73, -7.3], [-1.6, -5.44, -7.12], [-1.97, -8.25, -0.94], [0.03, -8.24, -5.39], [-3.83, -8.28, -3.14], [0.94, -9.87, -7.58], [-4.76, -9.9, -1.01], [-2.84, -9.89, -5.31], [-0.88, -9.93, -3.28], [-1.85, -5.0, -4.4], [1.04, -6.61, -4.24], [-3.81, -4.95, -1.25], [0.23, -5.01, -7.32], [-0.94, -6.6, -1.3], [-2.74, -7.09, -7.27], [-2.39, -4.65, -8.03], [-1.97, -4.96, -0.91], [0.2, -4.96, -5.38], [-3.79, -4.96, -3.19], [1.01, -6.7, -7.59], [-4.74, -6.59, -1.03], [-2.89, -6.71, -5.27], [-0.89, -6.58, -3.28], [3.88, -14.86, -4.31], [6.76, -16.5, -4.27], [1.88, -14.84, -1.29], [5.81, -14.84, -7.37], [4.77, -16.52, -1.28], [2.91, -16.47, -7.34], [3.96, -14.82, -7.68], [3.72, -14.87, -0.82], [5.81, -14.86, -5.42], [1.95, -14.91, -3.2], [6.73, -16.48, -7.57], [1.1, -16.62, -0.96], [2.92, -16.48, -5.36], [4.83, -16.52, -3.28], [3.89, -11.55, -4.33], [6.76, -13.2, -4.29], [1.96, -11.52, -1.27], [5.81, -11.55, -7.38], [4.79, -13.22, -1.29], [2.93, -13.17, -7.28], [3.95, -11.53, -7.66], [3.81, -11.55, -0.92], [5.82, -11.56, -5.43], [2.0, -11.49, -3.22], [6.74, -13.2, -7.56], [1.01, -13.12, -1.31], [2.89, -13.2, -5.3], [4.84, -13.21, -3.28], [1.89, -11.56, 4.35], [4.79, -13.2, 4.35], [-0.06, -11.56, 7.38], [3.81, -11.55, 1.24], [2.82, -13.23, 7.28], [0.78, -12.94, 1.44], [1.96, -11.52, 0.9], [1.81, -11.57, 7.65], [3.81, -11.56, 3.18], [-0.05, -11.55, 5.44], [4.74, -13.21, 1.03], [-0.99, -13.21, 7.55], [0.9, -13.2, 3.33], [2.86, -13.24, 5.29], [3.9, -8.25, -4.29], [6.77, -9.9, -4.31], [1.97, -8.24, -1.21], [5.83, -8.27, -7.41], [4.83, -9.89, -1.31], [2.91, -9.88, -7.3], [3.97, -8.26, -7.71], [3.83, -8.23, -0.92], [5.81, -8.28, -5.46], [1.98, -8.25, -3.16], [6.75, -9.91, -7.58], [1.04, -9.88, -1.02], [2.92, -9.87, -5.32], [4.88, -9.9, -3.3], [1.88, -8.25, 4.29], [4.76, -9.9, 4.29], [-0.08, -8.25, 7.37], [3.85, -8.23, 1.24], [2.82, -9.9, 7.29], [0.94, -9.86, 1.32], [1.99, -8.23, 0.93], [1.78, -8.26, 7.68], [3.81, -8.25, 3.17], [-0.05, -8.25, 5.43], [4.73, -9.9, 1.03], [-1.0, -9.91, 7.54], [0.9, -9.92, 3.31], [2.87, -9.9, 5.31], [3.9, -4.95, -4.27], [6.76, -6.63, -4.42], [1.97, -4.95, -1.2], [5.79, -4.96, -7.42], [4.85, -6.59, -1.3], [2.97, -6.64, -7.27], [3.93, -4.96, -7.69], [3.83, -4.95, -0.92], [5.79, -4.96, -5.48], [2.0, -4.95, -3.14], [6.73, -6.61, -7.58], [1.04, -6.6, -1.02], [2.94, -6.6, -5.29], [4.92, -6.6, -3.29], [1.88, -4.96, 4.3], [4.76, -6.6, 4.29], [-0.08, -4.95, 7.36], [3.85, -4.96, 1.24], [2.79, -6.6, 7.28], [0.95, -6.6, 1.31], [1.98, -4.95, 0.93], [1.78, -4.95, 7.66], [3.8, -4.96, 3.18], [-0.06, -4.95, 5.42], [4.8, -6.59, 1.04], [-0.99, -6.6, 7.56], [0.89, -6.6, 3.3], [2.85, -6.61, 5.3], [1.89, -1.65, 4.3], [4.76, -3.32, 4.32], [-0.05, -1.64, 7.35], [3.89, -1.67, 1.23], [2.81, -3.31, 7.31], [0.97, -3.29, 1.3], [2.02, -1.66, 0.92], [1.79, -1.64, 7.66], [3.84, -1.65, 3.18], [-0.06, -1.63, 5.41], [4.81, -3.34, 1.04], [-0.97, -3.28, 7.57], [0.91, -3.3, 3.29], [2.85, -3.3, 5.31], [1.9, 1.65, 4.2], [4.76, -0.01, 4.35], [-0.07, 1.63, 7.09], [3.77, 1.7, 1.23], [2.79, 0.03, 7.32], [0.96, -0.02, 1.25], [1.93, 1.67, 0.94], [1.67, 1.64, 7.73], [3.83, 1.66, 3.18], [-0.05, 1.64, 5.25], [4.66, 0.06, 1.01], [-0.93, 0.05, 7.61], [0.93, -0.03, 3.24], [2.83, 0.02, 5.31], [7.65, -11.55, 4.31], [10.51, -13.19, 4.17], [5.74, -11.55, 7.39], [9.55, -11.53, 1.22], [8.63, -13.21, 7.33], [6.72, -13.18, 1.33], [7.7, -11.53, 0.92], [7.61, -11.56, 7.68], [9.57, -11.51, 3.16], [5.73, -11.54, 5.45], [10.45, -13.19, 1.04], [4.8, -13.2, 7.57], [6.69, -13.2, 3.32], [8.67, -13.2, 5.32], [7.64, -8.25, 4.27], [10.53, -9.88, 4.37], [5.7, -8.24, 7.35], [9.56, -8.23, 1.24], [8.56, -9.86, 7.29], [6.7, -9.86, 1.31], [7.71, -8.2, 0.94], [7.54, -8.22, 7.67], [9.58, -8.25, 3.17], [5.7, -8.25, 5.42], [10.48, -9.89, 1.01], [4.81, -9.9, 7.59], [6.66, -9.9, 3.29], [8.59, -9.89, 5.29]]}}, "notes_on_the_results": {"doubts": ["At 15.7 eV the total energy drifted by -1.0 eV, or 6% of the kick.", "On four k-points, r²SCAN's highest potential energy after the kick of 15.7 eV moves by +1.1 eV (9%), so the thresholds may depend on the k-points and the cell's size. "]}, "run_times": ["r²SCAN relaxation of the crystal's own cell in VASP (14 atoms): 1,549 s on 16 vCPUs (Intel Xeon).", "r²SCAN relaxation in VASP (182 atoms): 1,929 s on 32 vCPUs (Intel Xeon).", "a leg of a r²SCAN trajectory in VASP, 16 runs (182 atoms): 2,003 to 7,474 s each on 32 vCPUs (AMD EPYC, Intel Xeon).", "r²SCAN relaxation after a trajectory, in VASP, 2 runs (182 atoms): 1,758 to 2,387 s each on 32 vCPUs (AMD EPYC).", "single points in VASP (r²SCAN, PBEsol, RPBE), 3 runs (182 atoms): 899 to 1,071 s each on 32 vCPUs (AMD EPYC).", "single point in VASP (r²SCAN), 4 runs (182 atoms): 842 to 7,532 s each on 32 vCPUs (AMD EPYC, Intel Xeon).", "single points in VASP (r²SCAN, HSE06), 3 runs (182 atoms): 8,723 to 9,357 s each on 32 vCPUs (AMD EPYC, Intel Xeon).", "r²SCAN single point in VASP, with Bader's charges by critic2 (182 atoms): 679 s on 32 vCPUs (Intel Xeon)."]}